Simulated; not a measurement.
{"formula": "Pu4Sb2AsN2", "space_group": "C2/m", "property": "plasma frequency and Fermi velocity", "method": {"name": "r²SCAN", "program": "The DFT code and BoltzTraP2 26.3.1", "known_error": "In our tests on 28 metals, its plasma frequencies missed the measured ones by 13% in the median and were mostly too high, most of all in the magnets Fe and FeSn, at 1.7 and 2.6 times the measured."}, "notes": ["BoltzTraP2 interpolated the bands from 383 irreducible k-points. The sums over the Fermi surface are at 300 K, without spin–orbit coupling. The plasma frequency is Drude's, unscreened. All electrons are taken to have one mean free path λ, which isn't calculated. Correlations that make electrons heavier are left out.", "In reality an actinide's 5f bands are much changed by spin–orbit coupling and by correlation, which are left out, so these figures are only a rough guide wherever those bands reach the Fermi level.", "These are the figures of the magnetic order that is given, and can change much with that order.", "The remaining notes are on the crystal's structure and ground state.", "A partly filled 5f shell has several states in r²SCAN, and a calculation can end in one that is up to 0.1 eV per atom above the lowest, with another gap and another ranking of the magnetic orders. In our tests, r²SCAN's volumes for metals with moments on plutonium ran from 6% too small to 10% too large.", "The ground state's moments on plutonium are the spins alone, without the orbital moments that spin–orbit coupling brings. The real moments on plutonium, and their order, may be quite different, and in many such metals they vanish.", "DFT can miss strong correlation in the 5f bands of plutonium, so the real states at the Fermi level may be quite different.", "r²SCAN can give a metal moments that are too large, or that the real one lacks, and can choose the wrong order."], "caution": "The crystal's structure or ground state is in some doubt; see the notes after the results.", "values": {"plasma_frequency_eV": 0.94, "rms_fermi_velocity_1e5_m_per_s": 1.16, "resistivity_times_mean_free_path_1e-16_ohm_m2": 69.5, "lowest_plasma_frequency_eV": 0.32, "highest_plasma_frequency_eV": 1.38, "resistivity_times_mean_free_path_along_best_axis_1e-16_ohm_m2": 33.0, "resistivity_times_mean_free_path_along_worst_axis_1e-16_ohm_m2": 498}, "structure": {"cell": {"a": 15.55, "b": 3.993, "c": 7.253, "beta": 112.29}, "sites": [["Pu", "4i", 0.214, 0, 0.16], ["Pu", "4i", 0.4626, 0, 0.2463], ["Sb", "4i", 0.1323, 0, 0.5239], ["As", "2a", 0, 0, 0], ["N", "4i", 0.3213, 0, 0.0191]], "relaxed_in": "r²SCAN", "starting_structure": "a calculated one from the Alexandria database"}, "ground_state": {"method": "r²SCAN", "program": "dft", "energy_above_hull_meV_per_atom": 12, "magnetic_order": "antiferromagnetic"}, "notes_on_the_results": {"notes": ["The plasma frequency is 1.38 eV along b, 0.81 at 6° from c and 0.32 at 6° from the normal to the bc plane, with a root mean square of 0.94. On their own k-mesh, these sums have 0.58 states per eV and atom at the Fermi level.", "The resistivity times λ is 33.0 × 10⁻¹⁶ Ω m² along b, 91.9 at 4° from c and 498 at 4° from the normal to the bc plane, with a harmonic mean of 69.5.", "The remaining notes are on the crystal's structure and ground state.", "Spin–orbit coupling takes the ground state's density of states at the Fermi level from 0.63 to 0.82 per eV per atom. So large a change may come from a sharp peak, and is then unreliable."]}, "run_times": {"this_property": ["r²SCAN single point with band energies, 5 runs (18 atoms, 240 k-points, spin-polarised): from 1.7 min (bands at 59 k-points) to 6.6 min (bands at 383 k-points) on 16 vCPUs (AMD EPYC), summing to 16 min.", "BoltzTraP2, band interpolation and Boltzmann transport, 3 runs (18 atoms, 30 bands): from 5 s (59 irreducible k-points) to 5 s (383 irreducible k-points) on 4 vCPUs, summing to 15 s.", "Together these used 4.3 vCPU-hours."]}}